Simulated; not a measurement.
{"formula": "BaMn(SO4)2", "space_group": "R-3", "property": "dielectric response", "method": {"name": "r²SCAN+U (U = 1.7 eV on Mn) finite displacements for the vibrations and the Born charges, by forces and Berry phases, and HSE06 perturbation theory for the electronic permittivity, at 0 K, in its magnetic order", "program": "dft", "known_error": "In our tests of this method on magnetic insulators in which HSE06 gave a value, most of them with a U, the electronic permittivity was typically 5% from the measured one (12 crystals, whose mean errors reached 10%), and the static one typically 7% (15, many measured at room temperature, whose mean errors reached 21%)."}, "notes": ["Perturbation theory here doesn't take r²SCAN with spin, so the electronic permittivity is HSE06's, on the same structure.", "The indices and the reflectance, at normal incidence, hold well below the gap and above the vibrations, and the polarisability is by Clausius and Mossotti's relation. A single permittivity is a mean over directions, and the single index and the reflectance follow from the mean electronic permittivity. The principal indices are listed lowest first, and the birefringence is their spread.", "Tensors have x along a and y in the plane of a and b, and a Born tensor is that of the atom at its site's listed position, with a row for each direction of the field. An element's sites are numbered in the structure's order.", "The listed frequencies are harmonic, at Γ and transverse, with each degenerate set given once. Stability away from Γ wasn't calculated.", "The remaining notes are on the crystal's structure and ground state.", "In our tests on oxides of divalent Mn or Ni, the gap in r²SCAN with a U was mostly too narrow, by up to 1.8 eV.", "r²SCAN+U can choose the wrong magnetic order, or give one to a crystal that really has none."], "caution": "The crystal's structure or ground state is in some doubt; see the notes after the results.", "values": {"static_permittivity": 8.21, "electronic_permittivity": 2.72, "ionic_permittivity": 5.49, "refractive_index": 1.65, "principal_refractive_indices": [1.633, 1.655, 1.655], "birefringence": 0.023, "reflectance_below_the_gap": 0.06, "electronic_polarisability_Å3_per_formula_unit": 13.7, "static_permittivity_tensor": [[8.27, 0, 0], [0, 8.27, 0], [0, 0, 8.07]], "electronic_permittivity_tensor": [[2.74, 0, 0], [0, 2.74, 0], [0, 0, 2.67]], "born_charges_e": [{"site": "Ba", "mean": 2.7, "tensor": [[2.8, 0.06, 0], [-0.06, 2.8, 0], [0, 0, 2.49]]}, {"site": "Mn", "mean": 2.63, "tensor": [[2.6, -0.32, 0], [0.32, 2.6, 0], [0, 0, 2.68]]}, {"site": "S", "mean": 3.56, "tensor": [[3.64, 0.25, 0], [-0.25, 3.64, 0], [0, 0, 3.38]]}, {"site": "O1", "mean": -1.56, "tensor": [[-1.29, -0.05, 0], [0.05, -1.29, 0], [0, 0, -2.12]]}, {"site": "O2", "mean": -1.55, "tensor": [[-1.26, 0.39, -0.01], [0.43, -2.11, 0.54], [0, 0.51, -1.28]]}], "infrared_active_frequencies_cm-1": [91, 109, 126, 167, 201, 271, 447, 587, 623, 988, 1082, 1101], "permittivity_that_each_adds": [1.11, 1.2, 0.43, 0.12, 1.71, 0.28, 0.0, 0.07, 0.12, 0.0, 0.14, 0.32], "other_optical_frequencies_cm-1": [128, 172, 196, 262, 460, 602, 624, 990, 1101, 1161], "highest_polar_longitudinal_frequency_cm-1": 1198}, "structure": {"cell": {"a": 4.956, "c": 22.233}, "sites": [["Ba", "3a", 0, 0, 0], ["Mn", "3b", 0, 0, 0.5], ["S", "6c", 0, 0, 0.246], ["O", "6c", 0, 0, 0.3129], ["O", "18f", 0.0087, 0.2884, 0.2255]], "relaxed_in": "r²SCAN+U (U = 1.7 eV on Mn)", "starting_structure": "a calculated one from the Alexandria database"}, "ground_state": {"method": "r²SCAN+U", "program": "dft", "energy_above_hull_meV_per_atom": 9, "magnetic_order": "ferromagnetic", "kind_of_order_is_decided_in_this_method": false}, "notes_on_the_results": {"notes": ["Of the 5.49 that the ions add to the mean permittivity, 1.71 comes from the vibration at 201 cm⁻¹ (kinetic energy 59% Mn and 34% O), 1.20 from that at 109 cm⁻¹ (60% Ba, 28% O and 12% S) and 1.11 from that at 91 cm⁻¹ (42% Ba, 42% O and 12% Mn). The polar vibrations' mean frequency, weighted by what each adds and taken over inverse squares, is 132 cm⁻¹.", "The lowest optical vibration's kinetic energy is 42% Ba, 42% O and 12% Mn, and the highest one's 55% O and 45% S.", "The structure's symmetry forbids piezoelectricity.", "For comparison, the crystal was relaxed again and calculated wholly in PBEsol, with a U of 3.9 eV on Mn. Its volume there is 1.0% smaller. Its gap on the k-mesh is then 4.80 eV. That gives a mean electronic permittivity of 2.97 and a static one of 9.22, with the lowest vibration at 86 cm⁻¹. That relaxation, and any run in PBEsol with phonons or Berry phases, count in this record's times, but not in its values.", "The remaining notes are on the crystal's structure and ground state.", "The magnetic order is undecided, since the lowest states are too close to rank with confidence.", "The gap depends on the order: in r²SCAN+U and on the same k-points, another state, with opposed spins and no net moment, has a gap that is 0.26 eV wider."]}, "run_times": {"this_property": ["r²SCAN+U finite-difference Γ-point phonons with their ground state (12 atoms, 64 k-points, spin-polarised): 30 s on 16 vCPUs (AMD EPYC).", "r²SCAN+U single point with Berry-phase polarisation (12 atoms, 5×5×5 k-mesh, spin-polarised): 11 s on 4 vCPUs (Intel Xeon).", "r²SCAN+U single point with Berry-phase polarisation, 12 runs (12 atoms, 5×5×5 k-mesh, spin-polarised): 12 to 22 s each on 16 vCPUs (Intel Xeon), summing to 3.4 min.", "HSE06 single point (12 atoms, 25 k-points, spin-polarised): 18 s on 16 vCPUs (Intel Xeon).", "HSE06 DFPT permittivity and Born charges with their ground state (12 atoms, 25 k-points, further k-points of its own for the field's response, spin-polarised): 2.5 min on 16 vCPUs (Intel Xeon).", "PBEsol+U single point, 2 runs (12 atoms, spin-polarised): 8 s (64 k-points) and 19 s (256 k-points) on 4 vCPUs (AMD EPYC).", "PBEsol+U relaxation (12 atoms, 64 k-points, spin-polarised, 6 steps): 17 s on 4 vCPUs (AMD EPYC).", "PBEsol+U single point with band energies (12 atoms, 256 k-points, bands at 68 k-points, spin-polarised): 12 s on 16 vCPUs (AMD EPYC).", "PBEsol+U single point with band energies (12 atoms, 256 k-points, bands at 22 k-points, spin-polarised): 23 s on 4 vCPUs (AMD EPYC).", "PBEsol+U DFPT Γ-point phonons, permittivity and Born charges with their ground state (12 atoms, 64 k-points, further k-points of its own for the field's response, spin-polarised): 44 s on 16 vCPUs (Intel Xeon).", "Together these used 2.1 vCPU-hours."]}}